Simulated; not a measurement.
{"material": "amorphous SiO₂/largely crystalline HfO₂ with an oxide layer of 75% Nb and 25% Sc", "family": "dipole layers between amorphous silica and largely crystalline hafnia", "design": {"dopant": "Sc", "codopant": "Nb", "share": 75}, "added_cations_1e14_per_cm2": {"Nb": 5.44, "Sc": 1.81}, "method": "Learned potentials made this structure. NEP89 quenched the two films, and PET-MAD relaxed them, and then, with every mass set to 25 u, melted the middle of the stack at 5000 K, held it at 3200 K for 4.5 ps, cooled it to 1400 K in 9 ps and then to 100 K, and relaxed it. r²SCAN at 500 eV (PAW, Γ point, dipole correction) then relaxed it for up to 12 steps, towards 0.12 eV/Å. Atoms tagged 0 stayed where the potentials put them, and those tagged 2 moved as one body. The undoped stacks' and crystalline oxides' values were calculated beforehand in the DFT code, with the same PAW files. A threshold shift is the vacuum step of a blank, which is the same stack with a layer of HfO₂, less this stack's.", "check_against_measurements": "This method missed its check: for six elements, differences between mean shifts were 0.32 V off, where 0.25 was allowed and predicting no change gives 0.44. That supports a large change's direction, and not its size. The other quantities are unchecked. No measured shift was compared for Nb. Measured with Sc alone, in other stacks: −0.05 V for a whole film of its oxide, with fixed charge taken out (Adachi et al., ECS Transactions 11(4), 157, 2007).", "limits": "There is no silicon channel, gate metal or fixed charge, and the layer was put at the interface by hand. The potentials have no explicit long-range electrostatics. PET-MAD's energies favour large dipoles more than r²SCAN's do, so it probably exaggerates differences between layers. The slab's free faces can set its gap. The melt's height is fixed by an assumed volume for each oxide, which the added thickness mostly repeats.", "note": "This is one small glass. Its step scatters from glass to glass by 0.6 to 1.2 V, depending on the layer, so only the mean of many is a prediction. A state's shares are as the DFT code divides it among the atoms, and another division would give other shares.", "zero_of_the_shifts": "The blank only adds HfO₂ to HfO₂, which should shift nothing, yet its vacuum step lies 0.26 ± 0.05 V from that of the stack with no layer, for an unknown cause. So the zero of these shifts is unsure by about that much, and those from the blank were mostly more negative than the measured ones. This layer's mean shift is negative from the blank and positive from the stack with no layer, so the calculation doesn't show which way it moves a threshold.", "threshold_shift_of_all_cells_V": {"mean": -0.205, "standard_error": 0.066, "cells": 126, "mean_from_the_stack_with_no_layer": 0.056}, "r2SCAN": {"vacuum_step_hafnia_less_silica_eV": -1.527, "slab_gap_eV": 3.164, "highest_filled_state_shares": {"O": 0.93, "Si": 0.0, "Hf": 0.05, "Nb": 0.02, "Sc": 0.0}, "lowest_empty_state_shares": {"O": 0.32, "Si": 0.0, "Hf": 0.06, "Nb": 0.62, "Sc": 0.0}, "threshold_shift_V": -0.295, "largest_force_left_eV_per_angstrom": 0.676, "dopants": {"Nb": {"effective_coordination_number": 4.57, "oxygen_bond_angstrom": 1.909, "share_of_its_oxygens_on_Si": 0.27, "share_of_its_oxygens_on_Hf": 0.5}, "Sc": {"effective_coordination_number": 4.93, "oxygen_bond_angstrom": 2.067, "share_of_its_oxygens_on_Si": 0.0, "share_of_its_oxygens_on_Hf": 0.62}}, "Si_O_Si_bridges": 44, "oxygens_on_one_Si": 8, "O_O_bonds": 0}, "structure_from_the_learned_potentials": {"cell_angstrom": [10.5, 10.5, 29.0], "elements": "O O Si O O O O O O Si Si Si Si O O Si O Si O O O Si Si O O Si O O Si O O O O Si O Si Si O O Si O O O O O O O O Si O O O Si O O O O Si Si Si Si O Si Si O O O O O Si O O Hf O O Hf O Hf Hf O O O Hf Hf O O Hf O Hf O Hf O O O Hf O Hf O O O O O Hf O O O O O O O O O O O O O O O O Hf O O Hf Hf O O O Hf O O Hf Hf O O O Hf O O Hf Hf O Hf Hf Hf O O O Nb O O O Nb Sc O O Nb Sc Nb O O O O O O O O O Nb Nb O", "tags": "11001001010010001110111011101010100111100110100101100101011000010011101021212121212121112222221211111221222211121111211111121122221122221221212211111111111111111111111111", "positions_angstrom": [[1.509, 4.352, 11.315], [4.289, 8.977, 9.48], [0.344, 5.976, 5.943], [9.718, 9.804, 5.132], [4.137, 4.316, 10.384], [4.152, 6.838, 7.63], [7.251, 0.693, 5.016], [0.19, 2.882, 13.039], [0.529, 8.757, 7.25], [6.876, 10.373, 11.118], [0.458, 9.596, 8.622], [3.5, 6.407, 6.203], [3.778, 4.967, 14.652], [6.832, 5.11, 6.493], [0.654, 3.058, 7.675], [5.507, 4.121, 6.361], [4.893, 1.852, 9.962], [9.267, 8.773, 10.927], [7.654, 5.75, 8.74], [6.113, 8.684, 7.636], [2.547, 2.067, 9.249], [5.232, 3.395, 9.496], [7.362, 6.639, 10.047], [4.323, 5.068, 5.746], [8.19, 9.646, 11.729], [2.97, 9.072, 10.401], [3.556, 4.736, 13.045], [5.189, 3.599, 7.869], [0.981, 2.049, 8.888], [5.562, 2.706, 5.489], [5.034, 5.882, 15.07], [8.28, 10.356, 7.219], [6.922, 1.28, 11.893], [6.818, 10.139, 7.902], [4.544, 0.043, 5.1], [3.406, 1.537, 10.524], [3.1, 4.058, 11.648], [5.605, 9.528, 11.638], [9.848, 9.701, 9.76], [5.759, 1.071, 5.653], [3.595, 9.379, 7.25], [5.867, 7.243, 10.24], [7.567, 5.785, 11.381], [9.48, 6.137, 6.873], [3.166, 2.426, 11.884], [8.721, 3.647, 7.223], [3.735, 7.748, 5.241], [1.665, 8.866, 9.504], [0.486, 8.895, 5.616], [0.26, 2.26, 10.318], [8.529, 7.708, 9.985], [1.92, 6.02, 6.421], [4.563, 8.34, 8.054], [9.168, 3.893, 11.257], [1.916, 9.595, 5.171], [6.754, 3.646, 9.998], [0.292, 7.362, 5.047], [5.13, 7.965, 11.55], [7.584, 4.19, 11.288], [8.717, 0.44, 5.748], [3.476, 9.358, 5.622], [0.119, 4.393, 5.464], [10.071, 3.192, 6.458], [0.177, 3.38, 11.494], [9.642, 1.796, 5.746], [0.574, 0.648, 8.246], [5.608, 7.25, 12.895], [2.967, 0.074, 11.003], [10.068, 1.133, 16.582], [8.234, 5.179, 7.36], [6.962, 10.404, 9.497], [5.866, 0.78, 7.249], [6.614, 5.896, 22.458], [4.817, 2.754, 18.352], [4.865, 7.01, 22.166], [6.572, 6.626, 18.258], [6.612, 4.523, 23.93], [4.902, 4.243, 19.828], [1.366, 3.232, 23.558], [5.353, 1.409, 14.239], [3.116, 4.523, 23.928], [6.635, 0.239, 20.406], [8.365, 8.483, 23.553], [3.034, 1.683, 18.7], [1.368, 9.738, 21.971], [1.254, 0.134, 18.201], [8.235, 4.564, 19.767], [5.028, 0.178, 18.464], [3.114, 5.896, 22.455], [3.114, 9.773, 23.93], [10.115, 0.65, 22.454], [10.115, 4.526, 23.93], [3.115, 2.082, 23.984], [6.615, 7.332, 23.982], [1.391, 9.492, 19.893], [1.366, 4.487, 21.974], [0.693, 5.886, 16.001], [10.143, 5.1, 20.35], [2.491, 8.524, 17.295], [3.034, 5.756, 20.281], [4.92, 8.091, 18.123], [8.363, 4.488, 21.975], [8.365, 3.232, 23.557], [10.25, 8.4, 19.752], [10.115, 2.084, 23.982], [3.114, 7.332, 23.98], [4.865, 1.761, 22.167], [10.115, 7.335, 23.981], [3.403, 1.088, 16.801], [1.521, 5.706, 18.047], [8.45, 6.183, 18.693], [8.363, 9.737, 21.97], [6.659, 1.857, 16.816], [10.201, 0.467, 20.28], [6.858, 8.271, 19.664], [3.031, 0.442, 20.284], [8.364, 7.012, 22.166], [4.64, 5.589, 18.254], [6.597, 3.075, 20.151], [6.664, 1.566, 18.826], [3.115, 8.371, 19.977], [2.911, 9.894, 15.082], [1.198, 9.816, 16.054], [6.614, 0.647, 22.457], [1.089, 2.697, 18.68], [3.103, 3.243, 20.054], [10.114, 9.776, 23.923], [1.366, 8.482, 23.554], [4.864, 9.734, 21.972], [1.366, 1.764, 22.167], [8.529, 9.356, 19.939], [1.447, 4.492, 19.766], [4.866, 4.485, 21.972], [6.616, 2.082, 23.983], [6.615, 9.773, 23.928], [4.865, 8.48, 23.556], [4.078, 3.532, 15.439], [8.364, 1.763, 22.166], [3.114, 0.647, 22.458], [3.159, 6.96, 18.489], [1.364, 7.012, 22.165], [5.071, 9.308, 19.875], [10.114, 5.898, 22.458], [4.866, 3.231, 23.556], [2.455, 5.633, 15.296], [10.389, 6.233, 14.18], [5.463, 8.921, 15.316], [10.286, 2.38, 14.845], [8.819, 2.773, 18.832], [10.235, 8.145, 12.057], [8.051, 7.978, 14.14], [10.049, 1.413, 18.416], [4.196, 9.582, 16.73], [7.038, 6.924, 16.38], [0.288, 7.9, 15.993], [5.904, 3.504, 16.492], [3.405, 1.415, 14.869], [6.889, 2.146, 13.606], [6.762, 3.729, 12.582], [6.468, 5.646, 20.311], [8.369, 0.204, 18.466], [8.566, 1.661, 14.33], [6.804, 4.463, 17.836], [10.372, 3.967, 15.784], [0.024, 9.75, 14.398], [1.42, 1.535, 14.982], [6.915, 3.693, 15.018], [6.25, 7.424, 14.735], [9.883, 8.027, 13.97], [3.463, 7.974, 11.509]]}, "structure_after_r2SCAN": {"cell_angstrom": [10.5, 10.5, 29.0], "elements": "O O Si O O O O O O Si Si Si Si O O Si O Si O O O Si Si O O Si O O Si O O O O Si O Si Si O O Si O O O O O O O O Si O O O Si O O O O Si Si Si Si O Si Si O O O O O Si O O Hf O O Hf O Hf Hf O O O Hf Hf O O Hf O Hf O Hf O O O Hf O Hf O O O O O Hf O O O O O O O O O O O O O O O O Hf O O Hf Hf O O O Hf O O Hf Hf O O O Hf O O Hf Hf O Hf Hf Hf O O O Nb O O O Nb Sc O O Nb Sc Nb O O O O O O O O O Nb Nb O", "tags": "11001001010010001110111011101010100111100110100101100101011000010011101021212121212121112222221211111221222211121111211111121122221122221221212211111111111111111111111111", "positions_angstrom": [[1.542, 4.363, 11.274], [4.317, 8.953, 9.493], [0.344, 5.976, 5.943], [9.718, 9.804, 5.132], [4.155, 4.284, 10.385], [4.152, 6.838, 7.63], [7.251, 0.693, 5.016], [-0.158, 2.992, 12.866], [0.529, 8.757, 7.25], [6.829, 10.235, 11.109], [0.458, 9.596, 8.622], [3.5, 6.407, 6.203], [3.606, 4.797, 14.676], [6.832, 5.11, 6.493], [0.654, 3.058, 7.675], [5.507, 4.121, 6.361], [4.908, 1.846, 9.905], [9.074, 8.724, 10.856], [7.71, 5.782, 8.752], [6.113, 8.684, 7.636], [2.577, 2.007, 9.201], [5.254, 3.385, 9.486], [7.141, 6.55, 10.047], [4.323, 5.068, 5.746], [8.302, 9.854, 11.696], [2.995, 9.08, 10.405], [3.524, 4.657, 13.048], [5.189, 3.599, 7.869], [1.008, 2.038, 8.869], [5.562, 2.706, 5.489], [4.794, 5.781, 15.142], [8.28, 10.356, 7.219], [6.504, 1.081, 11.914], [6.818, 10.139, 7.902], [4.544, 0.043, 5.1], [3.442, 1.52, 10.486], [3.108, 4.019, 11.629], [5.77, 9.132, 11.618], [9.743, 9.446, 9.606], [5.759, 1.071, 5.653], [3.595, 9.379, 7.25], [5.561, 6.862, 10.193], [7.487, 5.737, 11.382], [9.48, 6.137, 6.873], [3.151, 2.394, 11.839], [8.721, 3.647, 7.223], [3.735, 7.748, 5.241], [1.676, 8.961, 9.529], [0.486, 8.895, 5.616], [0.327, 2.215, 10.32], [7.901, 7.929, 10.099], [1.92, 6.02, 6.421], [4.563, 8.34, 8.054], [9.35, 4.164, 10.751], [1.916, 9.595, 5.171], [6.776, 3.633, 9.978], [0.292, 7.362, 5.047], [5.01, 7.692, 11.517], [7.78, 4.164, 11.146], [8.717, 0.44, 5.748], [3.476, 9.358, 5.622], [0.119, 4.393, 5.464], [10.071, 3.192, 6.458], [0.168, 3.464, 11.346], [9.642, 1.796, 5.746], [0.574, 0.648, 8.246], [5.354, 6.885, 12.857], [3.095, 0.057, 11.047], [10.173, 0.727, 16.334], [8.234, 5.179, 7.36], [6.901, 10.423, 9.497], [5.866, 0.78, 7.249], [6.49, 5.41, 22.254], [4.706, 2.302, 18.166], [4.741, 6.524, 21.963], [6.443, 6.207, 18.064], [6.489, 4.037, 23.726], [4.793, 3.792, 19.632], [1.243, 2.746, 23.354], [5.235, 1.309, 14.291], [2.992, 4.037, 23.725], [6.516, -0.216, 20.184], [8.242, 7.997, 23.35], [2.907, 1.239, 18.525], [1.244, 9.252, 21.767], [1.14, -0.313, 18.058], [8.128, 4.124, 19.544], [4.875, -0.251, 18.246], [2.99, 5.41, 22.252], [2.991, 9.287, 23.726], [9.991, 0.164, 22.25], [9.991, 4.04, 23.727], [2.991, 1.596, 23.781], [6.491, 6.846, 23.779], [1.264, 9.012, 19.71], [1.243, 4.001, 21.77], [0.433, 5.562, 15.938], [10.021, 4.641, 20.154], [2.288, 8.06, 17.135], [2.916, 5.287, 20.084], [4.751, 7.66, 17.922], [8.239, 4.002, 21.771], [8.242, 2.746, 23.354], [10.112, 7.956, 19.54], [9.991, 1.598, 23.778], [2.99, 6.846, 23.777], [4.741, 1.275, 21.964], [9.991, 6.849, 23.778], [3.222, 0.739, 16.611], [1.358, 5.272, 17.906], [8.328, 5.762, 18.495], [8.24, 9.251, 21.766], [6.623, 1.528, 16.618], [10.055, 0.023, 20.073], [6.716, 7.842, 19.458], [2.938, -0.046, 20.092], [8.241, 6.526, 21.962], [4.508, 5.13, 18.065], [6.506, 2.616, 19.918], [6.538, 1.117, 18.594], [2.976, 7.891, 19.787], [2.663, 9.539, 14.96], [0.961, 9.321, 15.966], [6.491, 0.161, 22.254], [0.97, 2.242, 18.526], [2.999, 2.783, 19.872], [9.99, 9.29, 23.72], [1.242, 7.997, 23.35], [4.741, 9.248, 21.769], [1.243, 1.278, 21.963], [8.398, 8.92, 19.717], [1.321, 4.025, 19.581], [4.742, 3.999, 21.768], [6.492, 1.596, 23.78], [6.492, 9.288, 23.725], [4.742, 7.994, 23.352], [3.891, 3.349, 15.41], [8.241, 1.277, 21.962], [2.991, 0.161, 22.254], [3.026, 6.487, 18.294], [1.241, 6.526, 21.962], [4.917, 8.873, 19.662], [9.99, 5.412, 22.254], [4.742, 2.745, 23.352], [2.23, 5.393, 15.278], [10.301, 5.908, 14.018], [5.378, 8.722, 15.178], [10.199, 2.206, 14.602], [8.744, 2.352, 18.582], [9.984, 7.843, 11.845], [7.899, 7.661, 13.919], [9.94, 0.966, 18.188], [3.989, 9.186, 16.551], [6.962, 6.654, 16.236], [-0.054, 7.53, 15.944], [5.712, 3.118, 16.336], [3.27, 1.028, 14.667], [6.855, 1.926, 13.581], [7.461, 3.394, 12.503], [6.351, 5.19, 20.116], [8.276, -0.237, 18.212], [8.477, 1.326, 14.259], [6.677, 4.07, 17.651], [10.12, 3.668, 15.74], [-0.04, 9.331, 14.216], [1.389, 1.593, 14.494], [6.635, 3.542, 14.824], [6.124, 7.18, 14.63], [9.735, 7.665, 13.764], [3.369, 7.921, 11.482]]}, "run_times": ["melt and quench of 2 cells with the learned potential PET-MAD, 64 runs (170 atoms): 2,147 to 6,907 s each on 4 vCPUs (AMD EPYC, Intel Xeon).", "r²SCAN relaxation, 126 runs (170 atoms): 148 to 974 s each on 16 vCPUs (AMD EPYC, Intel Xeon).", "HSE06 single point, 4 runs (170 atoms): 543 to 800 s each on 16 vCPUs (AMD EPYC, Intel Xeon)."]}